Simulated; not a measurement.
{"formula": "TlGe2VBr8", "space_group": "P-3", "property": "effective masses", "method": {"name": "r²SCAN+U+rVV10 without spin–orbit coupling or phonons, as the bare bands' conductivity masses, averaged over each edge's carriers at 300 K", "program": "The DFT code and BoltzTraP2 26.3.1"}, "notes": ["A carrier's mass is the harmonic mean over directions.", "The distance to the next band is the least at one k-point, among the states within 0.1 eV of the edge.", "The masses are averaged over magnetic domains.", "Spin–orbit coupling on its heavy atoms can change the masses markedly.", "The moments are held in their order, which a real crystal may have lost at 300 K. Another order, even of nearly the same energy, can halve or double a heavy mass.", "Values are capped at 50 mₑ. A heavier mass is only rough, and the interpolation's noise can make it far too light.", "These masses can depend strongly on the U, and with the same U two codes differed by a quarter in one of our tests. Real carriers in such a crystal may hop as small polarons, which are left out.", "The remaining notes are on the crystal's structure and ground state.", "In our tests on five chlorides and bromides, the gap in r²SCAN with a U was up to 1.5 eV too narrow.", "r²SCAN+U+rVV10 can choose the wrong magnetic order, or give one to a crystal that really has none."], "caution": "Some of these results are doubtful; see the notes after them.", "structure": {"cell": {"a": 6.932, "c": 8.471}, "sites": [["Tl", "1a", 0, 0, 0], ["Ge", "2d", "1/3", "2/3", 0.3314], ["V", "1b", 0, 0, 0.5], ["Br", "2d", "1/3", "2/3", 0.0475], ["Br", "6g", 0.0689, 0.3265, 0.6745]], "relaxed_in": "r²SCAN+U+rVV10 (U = 1 eV on V)", "starting_structure": "a calculated one from the Alexandria database"}, "values": {"electron_mass_mₑ": 46, "electron_masses_by_direction_mₑ": {"in the ab plane": "over 50", "along c": 28}, "electron_density_of_states_mass_mₑ": 15, "effective_density_of_conduction_states_at_300_K_per_cm3": 1.5e+21, "distance_to_the_next_conduction_band_of_its_spin_eV": 1.26, "hole_mass_mₑ": 4.1, "hole_masses_by_direction_mₑ": {"in the ab plane": 2.9, "along c": 30}, "hole_density_of_states_mass_mₑ": 10, "effective_density_of_valence_states_at_300_K_per_cm3": 8e+20, "distance_to_the_next_valence_band_of_its_spin_eV": 0.01}, "ground_state": {"method": "r²SCAN+U+rVV10", "program": "dft", "energy_above_hull_meV_per_atom": 61, "magnetic_order": "antiferromagnetic", "kind_of_order_is_decided_in_this_method": false}, "notes_on_the_results": {"notes": ["Electrons: 67 mₑ in the ab plane and 27.8 along c, with a harmonic mean of 45.7. Their density-of-states mass, with all bands and valleys, is 15.2 mₑ. At the edge's own wavevector, the next band of its spin lies 1.27 eV higher. Among the states within 0.1 eV of the edge, that vertical distance falls to about 1.26 eV.", "The gap of these bands, 1.21 eV, is well under HSE06's, 2.17, but HSE06 can overstate the gaps of such compounds, so either may be the nearer.", "The magnetic cell is twice as large as the crystal's primitive cell. That folds the bands, so the next band can be the same one, brought from another wavevector.", "The remaining notes are on the crystal's structure and ground state.", "The crystal's relaxation began in space group P-1 with 12 atoms in the primitive cell, and ended within 0.03 Å of the higher symmetry of space group P-3.", "The magnetic order is undecided, since the lowest states are too close to rank with confidence.", "The gap depends on the order: in r²SCAN+U+rVV10 and on the same k-points, another state, with a net moment of 2.0 μB per formula unit, has a gap that is 0.09 eV narrower."], "on_the_method": {"known_error": "We have no test on magnets or on bands as narrow as its electrons' and holes', whose masses depend strongly on the functional and the U, and whose real carriers often hop as small polarons."}}, "run_times": {"this_property": ["r²SCAN+U+rVV10 single point with band energies, 6 runs (24 atoms, 60 k-points, spin-polarised): from 35 s (bands at 46 k-points) to 5.9 min (bands at 320 k-points) on 16 vCPUs, summing to 14 min.", "BoltzTraP2, band interpolation and Boltzmann transport (24 atoms, 12 bands, 572 irreducible k-points): 7 s on 4 vCPUs (Intel Xeon).", "Together these used 3.9 vCPU-hours."]}}